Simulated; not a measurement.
{"material": "amorphous Si₂₆As₂₁Se₅₃", "family": "selector and phase-change alloys", "design": {"base": "Se", "second": "Si", "second_percent": 26, "third": "As", "third_percent": 21, "fourth": null, "fourth_percent": 0}, "nominal_atomic_percent": {"As": 21.0, "Se": 53.0, "Si": 26.0}, "method": "One cell of this glass, which learned potentials quenched from the melt and DFT then relaxed. One cell's values scatter about the glass's. The melts were cooled under a load, which was chosen to bring six trial glasses near their measured densities. So fast a quench leaves more disorder than a real glass has, and the composition may really crystallise or unmix. VASP then calculated the cells in r²SCAN+rVV10 at one k-point, without spin. A cell counts as relaxed if no force is over 0.15 eV/Å. A learned potential proposes how the ions follow a strain or a field, and directions in which it slides are pinned. That can leave one cell's modulus a fifth too high. The moduli are Voigt's averages, an upper bound. Neighbours are counted within 0.4 Å of the sum of their covalent radii but not across four-membered rings, and their means are over the atoms. The mean bond length averages each kind of bond's median. The formation energy is from the elements' crystals and molecules, whose runs had their own cutoff and k-meshes, with no correction. The electrons' responses are plain r²SCAN's. The spectrum is of independent electrons on a finer mesh, with the empty bands raised by HSE06's shift. Tauc's line is fitted where α is 100,000 to 400,000 per cm. The index is at 1550 nm, from that spectrum alone. The index leaves out the defects' absorption, below the Tauc gap or under 0.25 eV in r²SCAN. A nearly gapless cell's index can be a fifth from the others'.", "check_against_measurements": {"summary": "Against measurements on chalcogenide films and glasses, this method's mean error, and its root-mean-square error in a change, were: density 3% low and 4% (32 cases, and 1 with no value); Young's modulus 14% low and 20% (32 cases); index 7% high and 11% (18 cases); dielectric constant κ 4% high and 24% (8 cases, and 2 with no value); Tauc gap 22% low and 29% (27 cases). Over amorphous materials of all sorts, they were 1% high and 2% for 50 bond lengths, and 1% high and 13% for 53 coordination numbers. Between like materials the Tauc gap did no better than predicting no change. There were too few cases to judge dielectric constant κ. No formation energy or thermal conductivity was compared.", "properties": {"density": {"bar": "met", "least_change_taken_as_resolved": "10%"}, "Young's modulus": {"bar": "missed, with an error in a change of 20%, against a bar of 13% and 44% for predicting no change", "least_change_taken_as_resolved": "22%"}, "refractive index": {"bar": "missed, with an error in a change of 11%, against a bar of 3.5% and 22% for predicting no change", "least_change_taken_as_resolved": "13%"}, "mean bond length": {"bar": "missed, with an error in a change of 2.7% among films, against a bar of 2% and 22% for predicting no change", "least_change_taken_as_resolved": "4%"}, "mean coordination number": {"bar": "missed, with an error in a change of 13% (15% among films), against a bar of 10% and 69% for predicting no change", "least_change_taken_as_resolved": "17%"}}, "failed": {"Tauc gap, between like materials": "an error in a change of 29%, against a bar of 9% and 24% for predicting no change"}}, "atoms_in_the_cell": {"As": 20, "Se": 51, "Si": 25}, "density_g_per_cm3": 3.666, "youngs_modulus_gpa": 15.51, "mean_coordination": 2.729, "mean_bond_length_angstrom": 2.341, "formation_energy_ev_per_atom": -0.255, "bulk_modulus_gpa": 12.116, "shear_modulus_gpa": 6.027, "failures": [], "structure_from_the_learned_potential": {"cubic_cell_side_angstrom": 14.066, "positions_angstrom": {"As": [[2.769, 2.925, 11.679], [1.075, 10.905, 6.879], [12.255, 8.136, 0.799], [8.882, 8.364, 7.375], [4.787, 4.407, 4.777], [12.472, 8.529, 5.893], [6.705, 2.929, 4.153], [13.874, 10.01, 0.805], [7.256, 8.113, 5.452], [1.803, 3.067, 2.537], [9.291, 7.082, 4.431], [4.165, 0.943, 5.052], [13.418, 5.972, 0.196], [10.622, 3.136, 11.201], [11.983, 2.281, 0.243], [12.354, 2.024, 2.63], [5.34, 1.287, 2.916], [8.71, 1.447, 11.059], [13.528, 7.111, 4.058], [10.753, 6.903, 6.547]], "Se": [[9.093, 5.571, 2.459], [9.101, 6.236, 12.845], [7.011, 3.538, 0.434], [0.552, 13.83, 4.525], [7.454, 11.613, 3.501], [7.862, 1.813, 8.806], [10.059, 9.054, 3.362], [7.842, 5.041, 6.651], [1.445, 3.048, 6.45], [10.51, 2.552, 6.509], [2.747, 5.267, 10.951], [4.347, 10.616, 10.463], [8.456, 9.744, 0.355], [7.718, 13.94, 6.126], [4.73, 3.272, 8.252], [6.433, 4.179, 11.067], [1.69, 6.572, 4.856], [6.589, 12.505, 12.924], [11.614, 9.03, 12.742], [5.782, 7.072, 13.627], [13.142, 13.673, 11.789], [4.508, 14.059, 10.121], [5.012, 6.77, 8.393], [1.656, 1.789, 9.861], [14.039, 5.666, 8.168], [10.167, 11.977, 11.901], [4.873, 11.755, 7.081], [0.648, 2.914, 13.02], [11.478, 12.628, 1.002], [12.34, 8.719, 9.428], [12.474, 2.646, 9.807], [3.942, 9.608, 4.397], [9.446, 10.628, 6.72], [7.549, 12.198, 9.302], [13.207, 5.889, 11.853], [12.737, 4.877, 4.632], [1.769, 8.857, 7.9], [10.801, 13.45, 8.53], [3.514, 12.602, 2.267], [3.79, 2.394, 1.404], [0.849, 13.795, 0.778], [0.706, 10.007, 3.049], [8.868, 0.841, 2.574], [9.838, 4.864, 9.665], [5.204, 5.968, 2.984], [3.566, 9.618, 0.501], [1.634, 6.562, 0.647], [10.97, 12.919, 4.607], [1.293, 8.992, 11.672], [7.657, 9.229, 11.057], [1.494, 12.604, 8.55]], "Si": [[0.465, 5.062, 6.02], [1.544, 8.698, 13.948], [8.77, 13.334, 4.205], [13.241, 8.117, 11.451], [9.312, 13.302, 10.283], [7.774, 8.078, 13.021], [2.804, 2.83, 4.657], [2.887, 10.423, 2.527], [13.934, 1.694, 11.264], [3.126, 11.338, 5.689], [11.06, 0.069, 2.626], [2.751, 13.228, 4.324], [5.557, 5.003, 7.059], [8.511, 10.016, 4.757], [4.664, 4.984, 9.842], [9.107, 3.643, 7.951], [7.02, 5.276, 13.01], [9.417, 0.73, 7.344], [7.03, 4.595, 2.48], [12.818, 0.142, 14.01], [13.756, 7.903, 7.802], [5.818, 12.34, 10.815], [8.205, 10.921, 12.485], [0.457, 1.024, 2.6], [3.678, 12.234, 8.985]]}}, "structure_relaxed_by_dft": {"cubic_cell_side_angstrom": 14.13, "positions_angstrom": {"As": [[2.799, 3.075, 11.81], [1.152, 10.937, 7.075], [12.428, 8.419, 0.821], [8.877, 8.285, 7.503], [4.629, 4.418, 4.74], [12.59, 8.568, 6.088], [6.551, 3.309, 3.691], [0.148, 10.054, 1.01], [7.638, 7.812, 5.318], [1.679, 3.09, 2.639], [9.756, 6.876, 4.37], [4.263, 0.93, 4.865], [13.302, 6.094, 0.191], [10.733, 3.197, 11.135], [12.038, 2.134, 0.226], [12.315, 1.9, 2.659], [5.264, 1.437, 2.679], [8.767, 1.562, 11.009], [13.546, 7.106, 4.23], [10.837, 6.961, 6.691]], "Se": [[7.765, 6.832, 2.08], [9.025, 6.219, 12.744], [6.114, 4.063, 0.139], [0.615, 13.774, 4.52], [7.512, 11.44, 3.555], [7.905, 1.825, 8.753], [10.382, 9.069, 3.491], [7.851, 4.817, 6.448], [1.418, 2.948, 6.511], [10.64, 2.496, 6.541], [2.812, 5.35, 10.916], [4.557, 10.549, 10.412], [8.592, 9.667, 0.258], [7.791, 14.019, 6.034], [4.69, 3.214, 8.192], [6.484, 4.235, 10.859], [1.641, 6.535, 5.016], [6.592, 12.383, 13.106], [11.924, 9.375, 12.835], [5.747, 7.524, 12.666], [13.332, 13.717, 11.852], [4.358, 14.021, 10.62], [5.041, 6.713, 8.205], [1.763, 1.802, 10.013], [0.029, 5.657, 8.33], [10.217, 12.441, 12.182], [4.754, 12.446, 7.283], [0.586, 3.0, 13.102], [11.788, 12.487, 1.027], [12.73, 8.926, 9.578], [12.614, 2.594, 9.815], [4.099, 9.67, 4.848], [9.261, 10.59, 6.843], [7.548, 12.465, 9.413], [13.232, 6.068, 11.923], [12.764, 4.842, 4.8], [1.943, 8.822, 7.893], [10.819, 13.476, 8.564], [3.58, 12.361, 2.306], [3.484, 2.279, 1.304], [0.969, 13.948, 0.831], [0.86, 9.835, 3.321], [8.908, 0.502, 2.38], [9.967, 4.886, 9.568], [4.346, 6.055, 3.061], [3.845, 9.024, 1.045], [1.477, 6.338, 0.786], [11.019, 12.816, 4.581], [1.594, 8.941, 12.02], [8.225, 9.542, 10.9], [1.375, 12.407, 8.965]], "Si": [[0.443, 4.993, 6.169], [1.74, 8.513, 0.173], [8.817, 13.204, 4.149], [13.534, 8.298, 11.623], [9.365, 13.468, 10.357], [7.942, 8.216, 12.732], [2.786, 2.778, 4.698], [3.07, 10.194, 2.865], [14.057, 1.711, 11.352], [3.203, 11.517, 5.907], [11.125, 14.003, 2.583], [2.822, 13.213, 4.29], [5.576, 4.895, 6.972], [8.669, 9.86, 4.777], [4.669, 4.981, 9.715], [9.168, 3.629, 7.893], [6.829, 5.538, 12.721], [9.471, 0.691, 7.323], [6.342, 5.202, 2.139], [12.994, 0.052, 14.087], [13.961, 7.907, 7.924], [5.857, 12.35, 10.989], [8.414, 11.062, 12.592], [0.399, 1.015, 2.672], [3.616, 12.313, 9.276]]}}, "run_times": ["melt and quench on a learned NEP in LAMMPS, and an anneal on PET-MAD-S 1.6, 6 runs (96 to 104 atoms): 1,227 to 1,507 s each on 4 vCPUs (AMD EPYC).", "r²SCAN+rVV10 relaxation in VASP, 6 runs (96 to 104 atoms): 753 to 5,058 s each on 16 vCPUs (AMD EPYC, Intel Xeon).", "r²SCAN response to a field in VASP, 4 runs (96 to 104 atoms): 2,125 to 3,595 s each on 16 vCPUs (AMD EPYC, Intel Xeon).", "r²SCAN+rVV10 force constants in VASP, 4 runs (96 to 104 atoms): 484 to 953 s each on 16 vCPUs (AMD EPYC).", "r²SCAN+rVV10 elastic constants in VASP, 5 runs (96 to 104 atoms): 740 to 1,701 s each on 16 vCPUs (AMD EPYC).", "HSE06 levels in VASP, 4 runs (96 to 104 atoms): 147 to 1,321 s each on 16 vCPUs (AMD EPYC, Intel Xeon).", "r²SCAN optical spectrum in VASP, 4 runs (96 to 104 atoms): 555 to 861 s each on 16 vCPUs (AMD EPYC).", "r²SCAN+rVV10 elastic constants in VASP, with no result: 1,174 s on 16 vCPUs (AMD EPYC)."]}